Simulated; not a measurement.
{"series": "Crystals of M(C5H15N2Si)3 (C5H15N2Si is CN(C)[N-][Si](C)(C)C)", "what_changes": "the metal M, or the crystal's form", "about": "These values are gathered from the members' own records, and the series may have further members that aren't given here. A pair of members is compared in the methods that have both. The methods disagree on it if two put it in opposite orders, each by more than any stated margin, and it's otherwise too close to tell if one is within that margin. Signs are counted likewise. A percentage is null where the mean size is within the margin. Agreement between methods doesn't show that they're right.", "quantities": [{"quantity": "the static energy of sublimation, in kJ/mol", "methods_and_checks": ["Plane-wave PAW DFT in VASP 6.6.1, at 520 eV, without spin–orbit coupling. rev-vdW-DF2 relaxed the crystal, with its cell and in its starting symmetry unless a mode at Γ proved clearly unstable, and the free molecule. r²SCAN-D4, r²SCAN+rVV10 and, in all but the dearest crystals, PBE0-D4 are single points on those structures. The compound is taken to stay this crystal and to evaporate whole: melting, other crystal forms, the loss of a ligand and decomposition weren't calculated, so a value doesn't show that it can be sublimed. In a check against measurements, rev-vdW-DF2 met our marks for enthalpies and temperatures, but missed our mark for changes between like compounds. They're mostly halides, carbonyls, cyclopentadienyls and β-diketonates, with no amide or alkoxide. Some vibrations, single points and gases' shapes were redone after its first scores. On 69 measured crystals the enthalpy's mean error was 13% in rev-vdW-DF2, 13% in r²SCAN-D4, 19% in r²SCAN+rVV10 and 11% in PBE0-D4, with biases of +8%, +3%, +17% and +3%. Part of that is the measurements', as two of one compound differ by 13% on average, in the 39 that have several. In rev-vdW-DF2 the change between 92 like pairs was off by 14 kJ/mol (81% of its mean size), with the right sign in 40 of the 53 changes of 10 kJ/mol or more. On 29, the kelvins at which a measured pressure is reached were off by 8%, 12%, 8% and 12%, in that order of methods, and the pressures by a mean 1.0, 1.6, 1.0 and 1.7 powers of ten. For the 16 metal-organics, hypothetical packings included, log10 of the calculated pressure over the measured one averaged +1.2, +1.9, +0.1 and +2.4, and 9 M(acac)3's entropies of sublimation were 12 to 20% too high, which r²SCAN+rVV10's high enthalpies offset. Hypothetical packings were off by 24% in 25 enthalpies and 15% in 6 temperatures, in rev-vdW-DF2. The worst temperature, ZrBr4's, was off by -44%."], "members": [{"member": "Al(C5H15N2Si)3 in P-1, hypothetical, packed as its analogue in COD 4313678", "rev-vdW-DF2": 132.7, "r²SCAN-D4": 114.7, "r²SCAN+rVV10": 132.8, "PBE0-D4": 109.2}, {"member": "Ga(C5H15N2Si)3 in P-1, hypothetical, packed as its analogue in COD 4313678", "rev-vdW-DF2": 132.0, "r²SCAN-D4": 115.6, "r²SCAN+rVV10": 132.4, "PBE0-D4": 111.1}, {"member": "In(C5H15N2Si)3 in P-1, COD 4313678", "rev-vdW-DF2": 131.3, "r²SCAN-D4": 113.4, "r²SCAN+rVV10": 130.6, "PBE0-D4": 111.0}], "agreement": {"margin": 2.0, "all methods": {"on_each_member's_sign": {"agree": 3, "disagree": 0}, "on_each_pair's_order": {"agree": 0, "disagree": 0, "too_close_to_tell": 3}}, "r²SCAN-D4 against rev-vdW-DF2": {"on_each_member's_sign": {"agree": 3, "disagree": 0}, "on_each_pair's_order": {"agree": 0, "disagree": 0, "too_close_to_tell": 3}, "mean_difference": -17.4, "mean_absolute_difference_as_percent_of_the_mean_size": 13.2, "mean_absolute_difference_in_changes_between_members_as_percent_of_their_mean_size": null}, "r²SCAN+rVV10 against rev-vdW-DF2": {"on_each_member's_sign": {"agree": 3, "disagree": 0}, "on_each_pair's_order": {"agree": 0, "disagree": 0, "too_close_to_tell": 3}, "mean_difference": -0.0667, "mean_absolute_difference_as_percent_of_the_mean_size": 0.3, "mean_absolute_difference_in_changes_between_members_as_percent_of_their_mean_size": null}, "PBE0-D4 against rev-vdW-DF2": {"on_each_member's_sign": {"agree": 3, "disagree": 0}, "on_each_pair's_order": {"agree": 0, "disagree": 0, "too_close_to_tell": 3}, "mean_difference": -21.6, "mean_absolute_difference_as_percent_of_the_mean_size": 16.3, "mean_absolute_difference_in_changes_between_members_as_percent_of_their_mean_size": null}}}]}